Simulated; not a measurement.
{"formula": "C24H32CuN8O4S2", "space_group": "P-1", "property": "relaxed structure and formation energy", "method": {"name": "r²SCAN+rVV10", "program": "dft", "known_error": "On molecular and organic crystals with hydrogen in our tests, none with a Hubbard U, it put 14 formation energies 0.1 eV per atom below their measured enthalpies, and made volumes 5% too small, on average. Its competing phases and elements may have used one too. Put on one zero, their energies agreed within 0.13 meV per atom in nine of ten, but about one magnetic run in fifty ended in another state."}, "notes": ["The hull is built from a list of measured and predicted phases of these elements, in the same method. Most of those were relaxed by a learned potential and then loosely by DFT, which in a few left the potential's cell as it was.", "In our tests the cohesive energies of 22 transition metals missed by 0.4 eV per atom on average, and a compound carries its elements' errors in proportion.", "The formation energy leaves out zero-point energy, which matters with so much hydrogen, and in our tests those of compounds rich in N–H bonds lay 0.06 to 0.19 eV per atom below their measured enthalpies.", "An organic compound can lie far above the hull and still keep, since its bonds change only over high barriers.", "The groups are judged by their atoms' distances, and leave out bonds to metals.", "A label such as N1 counts that element's sites, in the structure's order.", "The formation energy is relative to N₂ molecules, H₂ molecules, fcc Cu, graphite, O₂ molecules and orthorhombic S₈.", "Our list of phases has no other structure of this formula, so none was compared.", "Without a U, the gap in r²SCAN+rVV10 of a compound with moments on an open d shell can be several times too narrow.", "r²SCAN+rVV10 can choose the wrong magnetic order, or give one to a crystal that really has none."], "caution": "Some of these results are doubtful; see the notes after them.", "structure": {"cell": {"a": 7.328, "b": 9.121, "c": 10.389, "alpha": 79.72, "beta": 89.8, "gamma": 75.11}, "sites": [["N", "2i", 0.1257, 0.817, 0.5374], ["N", "2i", 0.159, 0.9548, 0.8458], ["N", "2i", 0.1898, 0.8444, 0.1161], ["N", "2i", 0.2346, 0.4218, 0.0152], ["H", "2i", 0.0455, 0.7112, 0.3433], ["H", "2i", 0.0635, 0.0838, 0.2526], ["H", "2i", 0.182, 0.3356, 0.2075], ["H", "2i", 0.1193, 0.4992, 0.6213], ["H", "2i", 0.1284, 0.6494, 0.9156], ["H", "2i", 0.2026, 0.2179, 0.6463], ["H", "2i", 0.2109, 0.4423, 0.4762], ["H", "2i", 0.2233, 0.7823, 0.4712], ["H", "2i", 0.2383, 0.2997, 0.8683], ["H", "2i", 0.1031, 0.5409, 0.1589], ["H", "2i", 0.3724, 0.5966, 0.958], ["H", "2i", 0.3459, 0.451, 0.1917], ["H", "2i", 0.2893, 0.5242, 0.8278], ["H", "2i", 0.3913, 0.9877, 0.9349], ["H", "2i", 0.3975, 0.0788, 0.2483], ["H", "2i", 0.4727, 0.8412, 0.5636], ["Cu", "1a", 0, 0, 0], ["C", "2i", 0.0491, 0.2062, 0.4791], ["C", "2i", 0.0719, 0.2851, 0.5914], ["C", "2i", 0.0839, 0.9148, 0.7444], ["C", "2i", 0.0889, 0.4487, 0.5384], ["C", "2i", 0.1939, 0.8687, 0.6412], ["C", "2i", 0.2178, 0.2947, 0.9741], ["C", "2i", 0.2148, 0.4375, 0.1515], ["C", "2i", 0.2572, 0.5554, 0.9235], ["C", "2i", 0.3023, 0.7795, 0.2012], ["C", "2i", 0.3409, 0.9556, 0.8491], ["C", "2i", 0.3834, 0.873, 0.643], ["C", "2i", 0.4565, 0.9178, 0.7476], ["O", "2i", 0.1782, 0.171, 0.4059], ["O", "2i", 0.1847, 0.1812, 0.0446], ["S", "2i", 0.4539, 0.6851, 0.32]], "relaxed_in": "r²SCAN+rVV10", "before_relaxation": {"source": "a measured one from the Crystallography Open Database", "space_group": "P-1", "cell": {"a": 7.474, "b": 9.371, "c": 10.441, "alpha": 80.42, "beta": 89.87, "gamma": 76.38}, "sites": [["N", "2i", 0.1217, 0.8125, 0.541], ["N", "2i", 0.1575, 0.9525, 0.8466], ["N", "2i", 0.1893, 0.8598, 0.1201], ["N", "2i", 0.2343, 0.4214, 0.0103], ["H", "2i", 0.0321, 0.7068, 0.3581], ["H", "2i", 0.0389, 0.0921, 0.2538], ["H", "2i", 0.0982, 0.4279, 0.1735], ["H", "2i", 0.1173, 0.4944, 0.6078], ["H", "2i", 0.1578, 0.5883, 0.861], ["H", "2i", 0.1827, 0.2367, 0.6377], ["H", "2i", 0.1885, 0.447, 0.4764], ["H", "2i", 0.1967, 0.7928, 0.4801], ["H", "2i", 0.2237, 0.2981, 0.8803], ["H", "2i", 0.2398, 0.5286, 0.1584], ["H", "2i", 0.276, 0.6262, 0.9687], ["H", "2i", 0.3095, 0.3553, 0.197], ["H", "2i", 0.3713, 0.5215, 0.8732], ["H", "2i", 0.3848, 0.9855, 0.9173], ["H", "2i", 0.4325, 0.073, 0.2524], ["H", "2i", 0.4477, 0.8476, 0.5754], ["Cu", "1a", 0, 0, 0], ["C", "2i", 0.0482, 0.2122, 0.4744], ["C", "2i", 0.0723, 0.291, 0.5863], ["C", "2i", 0.0851, 0.9092, 0.7467], ["C", "2i", 0.0877, 0.4503, 0.5353], ["C", "2i", 0.1904, 0.8662, 0.6438], ["C", "2i", 0.2112, 0.3005, 0.9687], ["C", "2i", 0.2192, 0.4344, 0.1462], ["C", "2i", 0.2622, 0.5503, 0.9207], ["C", "2i", 0.2957, 0.7919, 0.2002], ["C", "2i", 0.3347, 0.9569, 0.8469], ["C", "2i", 0.3742, 0.8737, 0.6438], ["C", "2i", 0.4453, 0.9203, 0.7463], ["O", "2i", 0.1725, 0.1776, 0.4026], ["O", "2i", 0.175, 0.1918, 0.036], ["S", "2i", 0.4427, 0.6932, 0.3154]]}}, "values": {"formation_energy_eV_per_atom": -0.184, "energy_above_hull_meV_per_atom": 180, "cohesive_energy_eV_per_atom": 4.69, "band_gap_eV": 1.87, "gap_is_direct": false, "least_direct_gap_eV": 1.92, "density_g_per_cm3": 1.57, "volume_Å3_per_atom": 9.29, "magnetic_order": "ferromagnetic", "kind_of_order_is_decided_in_this_method": false, "net_moment_μB_per_formula_unit": 1.0, "covalent_groups_of_non_metals_per_formula_unit": {"C16H18N4O2": 1, "CNS": 2, "C3H7NO": 2}, "dimensions_of_bonding": 1, "is_polar": false, "nearest_neighbours_Å": {"N–H": 1.02, "H–C": 1.08, "N–C": 1.17, "C–O": 1.23, "C–S": 1.62, "N–Cu": 1.95}, "neighbours": {"N1": "1 H at 1.02 Å and 2 C at 1.37 and 1.39 Å (C–N–C 128°)", "N2": "2 C at 1.34 Å (121° apart) and 1 Cu at 2.02 Å", "N3": "1 C at 1.17 Å and 1 Cu at 1.95 Å (C–N–Cu 164°)", "N4": "3 C (1 at 1.34 and 2 at 1.45 Å)", "H1, H2, H3, H4, H5, H6, H7, H9, H10, H11, H12, H13, H14, H15 and H16": "1 C at 1.08 to 1.10 Å", "H8": "1 N at 1.02 Å, facing 1 S at 2.41 Å (N–H···S 177°)", "Cu": "4 N (2 at 1.95 and 2 at 2.02 Å) and 2 O at 2.49 Å [CuN₄O₂ octahedron, uneven bonds, angles 85 to 95°]", "C1": "1 O at 1.23 Å, 1 N at 1.37 Å and 1 C at 1.51 Å", "C2 and C4": "2 H at 1.09 to 1.10 Å (107 to 109° apart) and 2 C at 1.51 to 1.53 Å (C–C–C 110 to 113°)", "C3 and C10": "1 H at 1.08 Å, 1 N at 1.34 Å and 1 C at 1.39 to 1.40 Å (N–C–C 121°)", "C5": "1 N at 1.39 Å and 2 C at 1.40 Å", "C6": "1 H at 1.10 Å, 1 O at 1.23 Å and 1 N at 1.34 Å (O–C–N 125°)", "C7 and C8": "3 H at 1.09 Å and 1 N at 1.45 Å", "C9": "1 N at 1.17 Å and 1 S at 1.62 Å (N–C–S 178°)", "C11 and C12": "1 H at 1.08 to 1.09 Å and 2 C at 1.38 to 1.40 Å (C–C–C 119°)", "O1": "1 C at 1.23 Å", "O2": "1 C at 1.23 Å and 1 Cu at 2.49 Å (C–O–Cu 131°)", "S": "1 C at 1.62 Å"}, "lowest_mixture_of_other_formulas": [{"formula": "C", "share_of_atoms": 0.329}, {"formula": "NH3·H2O", "space_group": "Pbca", "share_of_atoms": 0.263, "formation_energy_eV_per_atom": -0.675}, {"formula": "(NH4)2S", "space_group": "Fm-3m", "share_of_atoms": 0.207, "formation_energy_eV_per_atom": -0.377, "structure_is_from": "OQMD"}, {"formula": "NH4CH2O2N", "space_group": "Ibam", "share_of_atoms": 0.103, "formation_energy_eV_per_atom": -0.731, "structure_is_from": "the Materials Project"}, {"formula": "NH3", "space_group": "P2_13", "share_of_atoms": 0.075, "formation_energy_eV_per_atom": -0.365, "structure_is_from": "the Materials Project"}, {"formula": "Cu3S2", "space_group": "P-42_1m", "share_of_atoms": 0.024, "formation_energy_eV_per_atom": -0.267, "structure_is_by_analogy": true}], "energy_above_that_mixture_meV_per_atom": 180}, "measured": ["The calculation began from the structure of COD 7053473 (Rajput and Biradha, New Journal of Chemistry, 2010, doi:10.1039/c0nj00070a)."], "notes_on_the_results": {"notes": ["DFT reaches this structure both by itself and after a learned potential has taken the relaxation's first steps. No distortion of lower symmetry was looked for, except any that an order of spins or orbitals brings, so the crystal may be unstable against one.", "Another state ties with parallel spins, which are shown by convention.", "Its volume ends 6% smaller than in the measured structure from which it began. The calculation leaves out thermal and zero-point expansion.", "The strongest bonds, judged by their lengths, form chains, and the shortest contact between those is H–H at 2.17 Å. Between atoms other than H it is C–O at 3.11 Å.", "The magnetic order is undecided, since the lowest states are too close to rank with confidence. The spins lie 7.3 Å or more apart and hardly couple, so they would be paramagnetic at all but the lowest temperatures.", "The gap depends on the order: in r²SCAN+rVV10 and on the same k-points, another state, with opposed spins and no net moment, has a gap that is 0.05 eV wider.", "The band gap runs from the top of the valence bands at the zone-boundary point k = (0, 0, 0.5) in the majority spin to the bottom of the conduction bands at the zone-boundary point k = (0, 0.5, 0) in the other. The least direct gap within one spin lies at the zone-boundary point k = (0, 0.5, 0). Here k is in the reciprocal axes of the conventional cell."]}, "run_times": {"relaxation_and_ground_state": ["The learned potential PET-MAD, first guess at the structure, which DFT may not use (71 atoms): 45 s on 4 vCPUs (Intel Xeon).", "r²SCAN+rVV10 single point, 16 runs: from 10 s (71 atoms, 12 k-points, light settings) to 36 s (142 atoms, 6 k-points, spin-polarised, light settings) on 16 vCPUs (AMD EPYC), summing to 5.6 min.", "r²SCAN+rVV10 relaxation, 5 runs (spin-polarised): from 55 s (71 atoms, 60 k-points, 2 steps) to 2.1 min (142 atoms, 36 k-points, 2 steps) on 16 vCPUs (AMD EPYC), summing to 7.0 min.", "r²SCAN+rVV10 single point with band energies, 2 runs (71 atoms, 72 k-points, spin-polarised): 66 s (bands at 16 k-points) and 1.8 min (bands at 67 k-points) on 16 vCPUs (AMD EPYC).", "Together these used 4.2 vCPU-hours."]}}